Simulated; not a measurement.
{"formula": "Ca8CuAg2", "space_group": "Cm", "property": "orbital make-up of the electronic states", "method": {"name": "r²SCAN, with Löwdin's projections of the states", "program": "our DFT code", "known_error": "In our tests on 61 crystals, our DFT code and VASP agreed within 0.05 eV on a centre and 1 point on a share nine times in ten, but another choice of orbitals often changes a share by 10 to 60% of itself, and typically moves a centre by 0.1 eV, or by 0.3 for an early metal's d and 0.7 for a metal's p."}, "notes": ["Our DFT code projects the states on free atoms' orbitals, made orthogonal by Löwdin's method, and our own script averages over energy, so counts and shares are approximate.", "A shell's centre is the mean energy of the middle 80% of its filled states, over all its element's atoms, and its marks are the means around their 10% and 90% points. Its count includes its share of the bonds, so a formally empty shell has one too.", "Energies are from the Fermi level, and states are counted down to −12 eV. A shell may have gaps between its marks, so its centre is a mean and needn't be a level. Weight in a distant band can pull a mark far out, and the centre too.", "Densities of states are of both spins, and are converged to about 5%, except beside narrow peaks and in dips. Those at the Fermi level are averaged over about 0.1 eV, so beside a steep edge they take in its tail.", "The empty d shell of Ca is projected on for the shares, and not for the counts.", "The d shell of Ca is wide enough to take in part of the neighbours' states, so its weight at the Fermi level can be too high."], "caution": "Some of these results are doubtful; see the notes after them.", "values": {"filled_shells": {"Cu 3d": {"electrons_per_atom": 9.9, "centre_eV": -2.9, "lower_mark_eV": -3.0, "upper_mark_eV": -2.8}, "Ag 4d": {"electrons_per_atom": 9.9, "centre_eV": -5.11, "lower_mark_eV": -5.3, "upper_mark_eV": -5.0}}, "states_at_the_fermi_level_per_eV_per_atom": 0.83, "mean_states_per_eV_per_atom_in_ranges_from_the_fermi_level": {"−1.5 to 0 eV": 0.54, "−0.3 to 0 eV": 0.71, "0 to 0.3 eV": 0.84, "0 to 1.5 eV": 1.13}, "shares_at_the_fermi_level_percent": {"Ca 3d": 58, "Ag 4d": 1, "Cu 3d": 1, "the rest": 41}, "states_at_the_fermi_level_per_eV_per_atom_of_its_element": {"Ca 3d": 0.66, "Cu 3d": 0.049, "Ag 4d": 0.028}}, "structure": {"cell": {"a": 8.965, "b": 13.545, "c": 6.512, "beta": 110.7}, "sites": [["Ca", "2a", 0, 0, 0], ["Ca", "2a", 0.2929, 0, 0.6301], ["Ca", "4b", 0.1401, 0.2959, 0.8045], ["Ca", "4b", 0.3556, 0.3718, 0.4064], ["Ca", "4b", 0.4351, 0.1301, 0.1914], ["Cu", "2a", 0.6442, 0, 0.0201], ["Ag", "4b", 0.1541, 0.1871, 0.3257]], "relaxed_in": "r²SCAN", "starting_structure": "a calculated one from the Alexandria database"}, "ground_state": {"method": "r²SCAN", "program": "our DFT code", "energy_above_hull_meV_per_atom": 90, "magnetic_order": "none"}, "notes_on_the_results": {"notes": ["Within 1.5 eV of the Fermi level the density of states, per eV and atom and averaged over about 0.1 eV, is highest (1.35) at +1.20 eV. Within 1.5 eV of the Fermi level it is lowest (0.37) at −1.25 eV.", "The rest of the states lies in shells that aren't named, such as most elements' outer s, or in no orbital, as between the atoms. At the Fermi level it is so large that the named shells are a poor description. Most metals' empty p shells aren't projected on, so their neighbours' counts and shares take in part of that weight."]}, "run_times": {"this_property": ["Our DFT code, r²SCAN single point with density of states, 2 runs (11 atoms, 150 k-points, 891-point k-mesh for the density of states): 74 s to 2.1 min each on 16 vCPUs.", "Of these, the runs added for the analysis of the shells (methods run: r²SCAN) used 20 vCPU-minutes.", "Of these, the runs added for the analysis of the Fermi level (methods run: r²SCAN) used 34 vCPU-minutes.", "A calculation may also rest on runs that weren't added for it."]}}